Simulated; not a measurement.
{"material": "Na(110) on GaN(11−20) (wurtzite structure)", "family": "metal films on covalent crystals", "design": {"metal": "Na(110)", "substrate": "GaN(11-20)"}, "interface": "Na(110) on GaN(11−20) (wurtzite structure)", "metal_structure": "bcc", "model": "A clean film on a clean face, at 0 K. It is strained to a common cell with at least six of its atoms to a layer, and never to a smaller one or a multiple of that, even where the two lattices match, so it usually meets the face at many different sites. The work of adhesion is the work to part them, or twice the metal's surface energy if that is less. The contact angle follows from it by the Young–Dupré equation.", "method": "r²SCAN+rVV10 with PAW at 450 eV, in the DFT code. The learned potential PET-MAD searched for the face's reconstruction and the film's placing, and DFT relaxed the lowest that it found, with the ceramic's lower half held and the film's outer layers rigid. There is no dipole correction. Each material's crystal and surface energy, and an insulator's band edges, were calculated once beforehand, and aren't among this design's timed runs.", "check_against_measurements": {"summary": "This method failed its check. The work of adhesion was compared with published wetting, mostly read at second hand. Nearly all is of liquid drops, whose works were divided by 0.78, the median ratio of the liquids' measured tensions to the calculated surface energies. On 27 pairs, changes were 0.65 J/m² off, where 0.45 was allowed and predicting none gives 0.61, and the values were 0.7 J/m² too high on average, perhaps because the measured faces were oxidised. Changes of metal on one crystal were 0.44 off, against 0.70, and changes of crystal 0.92, against 0.36. The angle was not scored, and the height and the barrier are unchecked. Only six of the listed crystals were compared, and no film of Sb, Bi or a compound.", "properties": {}}, "warnings": ["A barrier below about 1 eV may be no barrier at all, since r²SCAN's Fermi level stops near its own conduction edge, which lies up to 0.8 eV below HSE06's."], "caution": "Some of these results are doubtful; see the notes after them.", "work_of_adhesion_J_per_m2": 0.53, "work_to_part_J_per_m2": 0.92, "work_to_part_before_sides_relax_J_per_m2": 1.41, "work_to_part_by_PET_MAD_J_per_m2": 0.82, "given_back_as_sides_relax_J_per_m2": {"film": 0.16, "ceramic": 0.33}, "contact_angle_degrees": 0, "metal_surface_energy_J_per_m2": 0.26, "ceramic_surface_energy_mean_of_both_faces_J_per_m2": 2.18, "first_layer_above_highest_ceramic_atom_angstrom": 1.88, "first_layer_to_nearest_ceramic_atom": {"Na–Ga": {"least_angstrom": 2.91, "mean_angstrom": 3.09, "film_atoms": 9, "film_atoms_near_the_least": 9, "near_means_within_angstrom": 0.35}, "Na–N": {"least_angstrom": 2.3, "mean_angstrom": 2.38, "film_atoms": 9, "film_atoms_near_the_least": 9, "near_means_within_angstrom": 0.35}}, "in_the_top_angstrom_of_a_cell_of_the_bare_face": "2 N and 2 Ga", "area_angstrom2": 113.8, "film_principal_strains": [0.0061, 0.0034], "angle_as_laid_between_film_shortest_in_plane_bond_and_face_shortest_repeat_degrees": 19.5, "k_mesh": [3, 3, 1], "electron_barrier_with_HSE06_edges_eV": 0.73, "ceramic_HSE06_gap_on_its_mesh_eV": 3.25, "barrier_range_over_the_middle_atoms_eV": 0.26, "barrier_definition": "The bulk's HSE06 conduction edge, lined up on the electrostatic potential at the slab's middle atoms, less the slab's r²SCAN+rVV10 Fermi level. The range is the span of those atoms' line-ups. That span is between single sites of a thin, relaxed slab, and isn't the mean's error. In 173 test designs the innermost atoms alone moved the mean by at most about 0.25 eV.", "bulk_HSE06_and_r2SCAN_edges_seconds_on_16_CPUs": 12, "structure_relaxed_by_PET_MAD": {"cell_angstrom": [[0.0, 10.345, 0.0], [-11.003, 0.0, 0.0], [0.0, 0.0, 30.309]], "elements": ["Ga", "Ga", "Ga", "Ga", "Ga", "Ga", "Ga", "Ga", "N", "N", "N", "N", "N", "N", "N", "N", "Ga", "Ga", "Ga", "Ga", "N", "N", "N", "N", "Ga", "Ga", "Ga", "Ga", "N", "N", "N", "N", "Ga", "Ga", "Ga", "Ga", "Ga", "Ga", "Ga", "Ga", "N", "N", "N", "N", "N", "N", "N", "N", "Ga", "Ga", "Ga", "Ga", "Ga", "Ga", "Ga", "Ga", "N", "N", "N", "N", "N", "N", "N", "N", "Ga", "Ga", "Ga", "Ga", "Ga", "Ga", "Ga", "Ga", "N", "N", "N", "N", "N", "N", "N", "N", "Ga", "Ga", "Ga", "Ga", "N", "N", "N", "N", "Ga", "Ga", "Ga", "Ga", "N", "N", "N", "N", "Na", "Na", "Na", "Na", "Na", "Na", "Na", "Na", "Na", "Na", "Na", "Na", "Na", "Na", "Na", "Na", "Na", "Na", "Na", "Na", "Na", "Na", "Na", "Na", "Na", "Na", "Na", "Na", "Na", "Na", "Na", "Na", "Na", "Na", "Na", "Na"], "positions_angstrom": [[-3.49, 5.05, 5.707], [-8.991, 5.05, 5.707], [-3.49, 10.222, 5.707], [-8.991, 10.222, 5.707], [-2.012, 2.463, 5.707], [-7.513, 2.463, 5.707], [-2.012, 7.636, 5.707], [-7.513, 7.636, 5.707], [-3.68, 3.239, 5.5], [-9.181, 3.239, 5.5], [-3.68, 8.412, 5.5], [-9.181, 8.412, 5.5], [-1.822, 0.653, 5.5], [-7.324, 0.653, 5.5], [-1.822, 5.825, 5.5], [-7.324, 5.825, 5.5], [-4.595, 2.587, 7.051], [-10.097, 2.587, 7.051], [-4.595, 7.76, 7.051], [-10.097, 7.76, 7.051], [-4.59, 0.642, 7.08], [-10.091, 0.642, 7.08], [-4.59, 5.815, 7.08], [-10.091, 5.815, 7.08], [-0.906, 5.174, 7.051], [-6.408, 5.174, 7.051], [-0.906, 0.001, 7.051], [-6.408, 0.001, 7.051], [-0.912, 3.228, 7.08], [-6.413, 3.228, 7.08], [-0.912, 8.401, 7.08], [-6.413, 8.401, 7.08], [-3.668, 5.164, 8.689], [-9.169, 5.164, 8.689], [-3.668, 10.337, 8.689], [-9.169, 10.337, 8.689], [-1.834, 2.578, 8.689], [-7.335, 2.578, 8.689], [-1.834, 7.751, 8.689], [-7.335, 7.751, 8.689], [-3.668, 3.215, 8.689], [-9.169, 3.215, 8.689], [-3.668, 8.388, 8.689], [-9.169, 8.388, 8.689], [-1.834, 0.629, 8.689], [-7.335, 0.629, 8.689], [-1.834, 5.802, 8.689], [-7.335, 5.802, 8.689], [-0.924, 5.158, 10.242], [-6.425, 5.168, 10.293], [-0.918, 10.336, 10.287], [-6.421, 10.334, 10.242], [-4.591, 2.58, 10.238], [-10.091, 2.576, 10.242], [-4.598, 7.744, 10.235], [-10.093, 7.747, 10.236], [-0.925, 3.208, 10.301], [-6.428, 3.21, 10.297], [-0.927, 8.38, 10.296], [-6.436, 8.381, 10.314], [-4.579, 0.626, 10.299], [-10.08, 0.627, 10.299], [-4.584, 5.8, 10.295], [-10.083, 5.794, 10.301], [-3.702, 5.168, 11.917], [-9.135, 5.153, 11.891], [-3.61, 0.006, 11.882], [-9.202, 0.004, 11.907], [-1.845, 2.542, 11.896], [-7.336, 2.595, 11.907], [-1.865, 7.768, 11.893], [-7.356, 7.717, 11.91], [-3.65, 3.228, 11.873], [-9.171, 3.206, 11.894], [-3.69, 8.405, 11.879], [-9.167, 8.398, 11.908], [-1.792, 0.611, 11.931], [-7.352, 0.633, 11.884], [-1.867, 5.811, 11.868], [-7.324, 5.788, 11.936], [-4.754, 2.5, 13.211], [-10.231, 2.41, 13.25], [-4.755, 7.607, 13.217], [-10.339, 7.607, 13.167], [-4.534, 0.669, 13.478], [-10.044, 0.585, 13.589], [-4.598, 5.794, 13.518], [-10.101, 5.797, 13.471], [-0.773, 5.033, 13.184], [-6.462, 5.13, 13.623], [-0.956, 10.297, 13.631], [-6.188, 10.243, 13.175], [-0.917, 3.212, 13.49], [-6.436, 3.199, 13.51], [-0.975, 8.366, 13.499], [-6.447, 8.428, 13.55], [-7.131, 12.84, 15.613], [-6.271, 7.539, 15.844], [-4.292, 15.307, 15.689], [-10.542, 11.117, 16.086], [-8.513, 9.361, 14.715], [-9.052, 15.709, 15.494], [-3.506, 10.712, 15.541], [-12.615, 7.804, 15.664], [-12.517, 13.523, 15.717], [-5.543, 12.976, 18.832], [-4.575, 9.459, 18.832], [-3.235, 6.124, 18.85], [-9.351, 13.148, 18.811], [-8.179, 9.612, 18.632], [-6.954, 5.983, 18.905], [-13.049, 12.986, 19.0], [-11.975, 9.577, 18.965], [-10.684, 6.163, 18.777], [-6.943, 11.311, 21.832], [-5.72, 7.863, 21.832], [-4.498, 14.76, 21.832], [-10.611, 11.311, 21.832], [-9.388, 7.863, 21.832], [-8.166, 14.76, 21.832], [-3.276, 11.311, 21.832], [-13.056, 7.863, 21.832], [-11.833, 14.76, 21.832], [-5.72, 13.036, 24.809], [-4.498, 9.587, 24.809], [-3.276, 6.138, 24.809], [-9.388, 13.036, 24.809], [-8.166, 9.587, 24.809], [-6.943, 6.138, 24.809], [-13.056, 13.036, 24.809], [-11.833, 9.587, 24.809], [-10.611, 6.138, 24.809]]}, "structure_relaxed_by_DFT": {"cell_angstrom": [[0.0, 10.345, 0.0], [-11.003, 0.0, 0.0], [0.0, 0.0, 30.309]], "elements": ["Ga", "Ga", "Ga", "Ga", "Ga", "Ga", "Ga", "Ga", "N", "N", "N", "N", "N", "N", "N", "N", "Ga", "Ga", "Ga", "Ga", "N", "N", "N", "N", "Ga", "Ga", "Ga", "Ga", "N", "N", "N", "N", "Ga", "Ga", "Ga", "Ga", "Ga", "Ga", "Ga", "Ga", "N", "N", "N", "N", "N", "N", "N", "N", "Ga", "Ga", "Ga", "Ga", "Ga", "Ga", "Ga", "Ga", "N", "N", "N", "N", "N", "N", "N", "N", "Ga", "Ga", "Ga", "Ga", "Ga", "Ga", "Ga", "Ga", "N", "N", "N", "N", "N", "N", "N", "N", "Ga", "Ga", "Ga", "Ga", "N", "N", "N", "N", "Ga", "Ga", "Ga", "Ga", "N", "N", "N", "N", "Na", "Na", "Na", "Na", "Na", "Na", "Na", "Na", "Na", "Na", "Na", "Na", "Na", "Na", "Na", "Na", "Na", "Na", "Na", "Na", "Na", "Na", "Na", "Na", "Na", "Na", "Na", "Na", "Na", "Na", "Na", "Na", "Na", "Na", "Na", "Na"], "positions_angstrom": [[-3.49, 5.05, 5.707], [-8.991, 5.05, 5.707], [-3.49, 10.222, 5.707], [-8.991, 10.222, 5.707], [-2.012, 2.463, 5.707], [-7.513, 2.463, 5.707], [-2.012, 7.636, 5.707], [-7.513, 7.636, 5.707], [-3.68, 3.239, 5.5], [-9.181, 3.239, 5.5], [-3.68, 8.412, 5.5], [-9.181, 8.412, 5.5], [-1.822, 0.653, 5.5], [-7.324, 0.653, 5.5], [-1.822, 5.825, 5.5], [-7.324, 5.825, 5.5], [-4.595, 2.587, 7.051], [-10.097, 2.587, 7.051], [-4.595, 7.76, 7.051], [-10.097, 7.76, 7.051], [-4.59, 0.642, 7.08], [-10.091, 0.642, 7.08], [-4.59, 5.815, 7.08], [-10.091, 5.815, 7.08], [-0.906, 5.174, 7.051], [-6.408, 5.174, 7.051], [-0.906, 0.001, 7.051], [-6.408, 0.001, 7.051], [-0.912, 3.228, 7.08], [-6.413, 3.228, 7.08], [-0.912, 8.401, 7.08], [-6.413, 8.401, 7.08], [-3.668, 5.164, 8.689], [-9.169, 5.164, 8.689], [-3.668, 10.337, 8.689], [-9.169, 10.337, 8.689], [-1.834, 2.578, 8.689], [-7.335, 2.578, 8.689], [-1.834, 7.751, 8.689], [-7.335, 7.751, 8.689], [-3.668, 3.215, 8.689], [-9.169, 3.215, 8.689], [-3.668, 8.388, 8.689], [-9.169, 8.388, 8.689], [-1.834, 0.629, 8.689], [-7.335, 0.629, 8.689], [-1.834, 5.802, 8.689], [-7.335, 5.802, 8.689], [-0.923, 5.157, 10.254], [-6.425, 5.169, 10.304], [-0.919, 10.338, 10.299], [-6.418, 10.334, 10.252], [-4.59, 2.581, 10.261], [-10.088, 2.578, 10.26], [-4.598, 7.745, 10.247], [-10.094, 7.746, 10.25], [-0.919, 3.211, 10.272], [-6.422, 3.217, 10.267], [-0.924, 8.386, 10.27], [-6.433, 8.385, 10.287], [-4.581, 0.629, 10.274], [-10.084, 0.63, 10.273], [-4.587, 5.802, 10.269], [-10.086, 5.796, 10.277], [-3.708, 5.17, 11.915], [-9.139, 5.156, 11.893], [-3.614, 0.016, 11.884], [-9.206, 0.014, 11.904], [-1.839, 2.549, 11.891], [-7.319, 2.602, 11.901], [-1.861, 7.77, 11.889], [-7.356, 7.727, 11.909], [-3.649, 3.23, 11.86], [-9.162, 3.206, 11.877], [-3.686, 8.411, 11.856], [-9.168, 8.408, 11.88], [-1.8, 0.62, 11.904], [-7.355, 0.642, 11.853], [-1.872, 5.816, 11.845], [-7.334, 5.798, 11.905], [-4.703, 2.539, 13.3], [-10.193, 2.434, 13.307], [-4.745, 7.635, 13.237], [-10.321, 7.637, 13.189], [-4.534, 0.674, 13.449], [-10.054, 0.585, 13.543], [-4.625, 5.814, 13.465], [-10.1, 5.816, 13.438], [-0.79, 5.071, 13.215], [-6.514, 5.163, 13.676], [-1.0, 10.328, 13.687], [-6.206, 10.288, 13.194], [-0.891, 3.239, 13.423], [-6.421, 3.221, 13.459], [-0.971, 8.384, 13.457], [-6.446, 8.46, 13.493], [-7.136, 12.98, 15.59], [-6.344, 7.552, 15.766], [-4.283, 15.37, 15.65], [-10.524, 11.165, 16.045], [-8.519, 9.438, 14.751], [-9.101, 15.757, 15.495], [-3.557, 10.723, 15.542], [-12.609, 7.832, 15.628], [-12.624, 13.432, 15.597], [-5.518, 12.914, 18.74], [-4.591, 9.394, 18.738], [-3.236, 6.119, 18.792], [-9.329, 13.13, 18.747], [-8.22, 9.555, 18.582], [-6.954, 5.943, 18.79], [-13.018, 13.026, 18.92], [-11.964, 9.594, 18.856], [-10.672, 6.195, 18.676], [-6.951, 11.298, 21.748], [-5.728, 7.85, 21.748], [-4.506, 14.747, 21.748], [-10.618, 11.298, 21.748], [-9.396, 7.85, 21.748], [-8.173, 14.747, 21.748], [-3.283, 11.298, 21.748], [-13.064, 7.85, 21.748], [-11.841, 14.747, 21.748], [-5.728, 13.023, 24.724], [-4.506, 9.574, 24.724], [-3.283, 6.126, 24.724], [-9.396, 13.023, 24.724], [-8.173, 9.574, 24.724], [-6.951, 6.126, 24.724], [-13.064, 13.023, 24.724], [-11.841, 9.574, 24.724], [-10.618, 6.126, 24.724]]}, "work_of_adhesion_is_capped": "The calculated work to part is larger than the metal's own work of cohesion, so the work of adhesion is the latter. The work to part is the interface's, and a margin of under about 0.1 J/m² doesn't settle which would break first.", "notes_on_the_results": {"warnings": ["The first layer's atoms have moved sideways against one another by 1.1 Å in rms, so that layer has turned or rearranged under the rest of the film, and the results are for that structure. In PET-MAD this placing takes 0.82 J/m² to part, against a median of 0.81 for all 16.", "The ceramic's top, from which the height is taken, is at its highest Ga, and 0.23 Å above the bare face's. Of the atoms in its outer 1 Å, 2 of 8 Ga have risen by 0.43 to 0.44 Å. The rest have kept their heights within 0.1 Å."]}, "run_times": ["search of a film's placings with PET-MAD (132 atoms): 89 s on 16 vCPUs (AMD EPYC).", "r²SCAN+rVV10 relaxation of a slab, 5 runs (36 to 132 atoms): 27 to 1,028 s each on 16 vCPUs (Intel Xeon).", "r²SCAN+rVV10 levels of a slab (132 atoms): 127 s on 16 vCPUs (Intel Xeon)."]}